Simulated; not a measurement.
{"formula": "Tl3Sr2PaS6", "space_group": "C2/m", "property": "effective masses", "method": {"name": "r²SCAN+rVV10 without spin–orbit coupling or phonons, as the bare bands' conductivity masses, averaged over each edge's carriers at 300 K", "program": "The DFT code and BoltzTraP2 26.3.1"}, "notes": ["A carrier's mass is the harmonic mean over directions.", "The distance to the next band is the least at one k-point, among the states within 0.1 eV of the edge.", "A density-of-states mass gives the effective density of states at 300 K, and can lie under the conductivity mass where a band isn't parabolic.", "In reality an actinide's 5f bands are much changed by spin–orbit coupling and by correlation, which are left out, so the figures for any edge that is made of them are only a rough guide.", "Coordinates of k are in the reciprocal axes of the conventional cell.", "The remaining notes are on the crystal's structure and ground state.", "Few compounds of Pa have been made, so a missing competing phase is likelier than usual.", "The gap in r²SCAN+rVV10 is typically 20 to 30% too narrow, by our tests.", "With spin–orbit coupling a gap in r²SCAN+rVV10 is usually too narrow, so it needn't be nearer the real one than the gap without."], "caution": "Some of these results are doubtful; see the notes after them.", "values": {"electron_mass_mₑ": 27, "electron_masses_by_direction_mₑ": {"along b": 23, "at 2° from a": 24, "at 2° from the normal to the ab plane": 38}, "electron_density_of_states_mass_mₑ": 15, "effective_density_of_conduction_states_at_300_K_per_cm3": 1.5e+21, "conduction_bottom_at": "zone-boundary point k = (0, 1, 0.5)", "distance_to_the_next_conduction_band_eV": 0.02, "hole_mass_mₑ": 0.69, "hole_masses_by_direction_mₑ": {"at 8° from the normal to the ab plane": 0.41, "at 8° from a": 1.0, "along b": 1.1}, "hole_density_of_states_mass_mₑ": 0.74, "effective_density_of_valence_states_at_300_K_per_cm3": 1.6e+19, "valence_top_at": "zone-boundary point k = (0, 0, 0.5)", "distance_to_the_next_valence_band_eV": 0.46}, "structure": {"cell": {"a": 7.303, "b": 12.575, "c": 7.701, "beta": 107.99}, "sites": [["Tl", "2a", 0, 0, 0], ["Tl", "4g", 0, 0.3307, 0], ["Sr", "4h", 0, 0.1659, 0.5], ["Pa", "2d", 0, 0.5, 0.5], ["S", "4i", 0.2718, 0, 0.7153], ["S", "8j", 0.2182, 0.3504, 0.7048]], "relaxed_in": "r²SCAN+rVV10", "starting_structure": "a calculated one from the Alexandria database"}, "ground_state": {"method": "r²SCAN+rVV10", "program": "dft", "energy_above_hull_meV_per_atom": 0, "magnetic_order": "none"}, "notes_on_the_results": {"notes": ["HSE06 puts the conduction bottom at zone-boundary point k = (0.5, 0.5, −0.5), so the electrons' masses may differ from these.", "With spin–orbit coupling the conduction bottom is at Γ, so the electrons' masses may differ from these."], "on_the_method": {"known_error": "We have no test on bands as narrow as its electrons', whose masses depend strongly on the functional, and whose real carriers often hop as small polarons."}}, "run_times": {"this_property": ["r²SCAN+rVV10 single point with band energies, 6 runs (12 atoms, 30 k-points): from 8 s (bands at 55 k-points) to 25 s (bands at 320 k-points) on 16 vCPUs (AMD EPYC), summing to 99 s.", "BoltzTraP2, band interpolation and Boltzmann transport (12 atoms, 7 bands, 604 irreducible k-points): 32 s on 4 vCPUs (AMD EPYC).", "Together these used 29 vCPU-minutes."]}}